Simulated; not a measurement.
{"material": "amorphous Hf₀.₉P₀.₁O₂.₀₅ on 3C-SiC", "family": "amorphous insulators on silicon, germanium and other cubic channels", "design": {"channel": "3C-SiC", "host": "Hf", "guest": "P", "share": 0.1, "nitrogen": 0}, "what": "one periodic stack of amorphous Hf₀.₉P₀.₁O₂.₀₅ and 3C-SiC(001), with two interfaces", "formula": "Hf23C60O71P2Si70", "method": "A stack is periodic, with two abrupt interfaces on 3C-SiC(001), and has no native oxide, interlayer, hydrogen or fixed charge. Both of the channel's faces end in Si. The insulator has just enough extra anions to take the electrons of the faces' cut bonds. The insulator was melted and quenched between the faces by the learned potential PET-MAD, with every mass set to 25 u, under restraints that keep the channel whole, its back bonds free of anions, the anions apart and the film unpolarised. Then r²SCAN relaxed it for up to about eight steps at one k-point, with the channel's inner planes held, and lined up the two sides by the potentials at their atoms. The insulator's edges are medians over 6 cells of the glass alone, which PET-MAD quenched and r²SCAN relaxed. They are from PBE0 with 1/ε∞ of exact exchange, in one snapshot of PET-MAD's zero-point and 300 K vibrations. The channel's edges are HSE06's at r²SCAN's lattice, with the valence edge raised as spin–orbit coupling raises r²SCAN's. The code is our DFT code, but for the channel's lattice and spin–orbit shift and the glass's ε∞, which are VASP's.", "check_against_measurements": {"summary": "This method failed its check, against internal photoemission from one group on 12 channels and photoemission from seven groups on silicon. Between channels, a change in the insulator's conduction edge over the channel's valence edge was 0.68 eV off (root mean square), where 0.5 was allowed and predicting no change gives 0.70. A change of insulator was 0.69 eV off for electrons, against 0.64, and 0.87 for holes, against 0.92. Without silica, both were about twice as far off as predicting no change. Against internal photoemission, the conduction edges of insulators other than silica lay 0.5 eV too low on silicon, on average, and 0.5 eV too high on germanium. Barriers for holes were 0.7 eV too high on average, and Al₂O₃'s and HfO₂'s on silicon 0.9 to 2.3 eV too high. Nine of the alloy channels weren't compared, SiGe among them. The channel's gap, which the barrier for electrons subtracts, is unchecked, as are the density, the permittivity and the bonds.", "properties": {}}, "caveats": ["The potential feels no long-range field, and it sets where the ions near the interface end up, and so the interface's dipole. Melting eight pairs again in r²SCAN moved their mean barriers by up to 0.7 eV, and the standard errors leave that out.", "A stack has a gap if r²SCAN gives it over 0.3 eV at its one k-point. The others are averaged in, and the mean is unsound if they are the majority.", "By our own rule, a cell is partly crystallised if its cations' strongest Bragg peak is over half a perfect crystal's. Glassy ones have 0.15 to 0.4 of it, and some lie between.", "The hybrid's gaps of these glasses can miss those of real films by about 2 eV either way. Silica's is 9.9 eV against a measured 8.9 (Afanas'ev and Stesmans, 2000)."], "this_stack": {"electron_barrier_ev": 1.955, "hole_barrier_ev": 2.222, "r2scan_gap_at_one_k_point_ev": 2.483}, "mean_of_all_stacks": {"electron_barrier_ev": 2.408, "hole_barrier_ev": 1.769, "percent_with_a_gap": 100.0}, "partly_crystallised": false, "strongest_bragg_peak_of_the_cations": 0.322, "mean_atom_of_the_channel_faces": {"bonds_to_insulator_anions": 2.0, "bonds_to_insulator_cations": 0.0, "bonds_along_the_face": 0.0, "share_with_under_four_bonds": 0.0}, "largest_force_left_ev_angstrom": 0.173, "quench_ps": 13.8, "structure_from_learned_potential": {"lattice_angstrom": [[8.708, 4.354, 0.0], [-4.354, 8.708, 0.0], [0.0, 0.0, 29.729]], "sites_fractional": [["Si", 0.9965, 0.9989, 0.4375], ["Si", 0.2942, 0.0984, 0.4381], ["Si", 0.171, 0.3874, 0.4443], ["Si", 0.5256, 0.5181, 0.4418], ["Si", 0.402, 0.8005, 0.4372], ["Si", 0.6991, 0.9005, 0.437], ["Si", 0.5882, 0.199, 0.4372], ["Si", 0.8745, 0.2926, 0.434], ["Si", 0.8138, 0.6046, 0.4353], ["Si", 0.1047, 0.701, 0.4373], ["C", 0.242, 0.2518, 0.4049], ["C", 0.3481, 0.9506, 0.4025], ["C", 0.4555, 0.6518, 0.4022], ["C", 0.5448, 0.3566, 0.4046], ["C", 0.6457, 0.0503, 0.402], ["C", 0.7533, 0.7526, 0.4013], ["C", 0.8483, 0.4497, 0.4001], ["C", 0.9441, 0.147, 0.4014], ["C", 0.0508, 0.8499, 0.4021], ["C", 0.1515, 0.5435, 0.4053], ["Si", 0.0965, 0.1997, 0.3659], ["Si", 0.2, 0.9, 0.3656], ["Si", 0.3028, 0.5968, 0.3672], ["Si", 0.3956, 0.3038, 0.3675], ["Si", 0.4978, 0.9996, 0.3655], ["Si", 0.6021, 0.7012, 0.3652], ["Si", 0.6958, 0.4009, 0.3653], ["Si", 0.7957, 0.0979, 0.365], ["Si", 0.9016, 0.8012, 0.3652], ["Si", 0.0014, 0.4984, 0.3656], ["C", 0.15, 0.05, 0.3295], ["C", 0.45, 0.15, 0.3295], ["C", 0.35, 0.45, 0.3295], ["C", 0.65, 0.55, 0.3295], ["C", 0.55, 0.85, 0.3295], ["C", 0.85, 0.95, 0.3295], ["C", 0.75, 0.25, 0.3295], ["C", 0.05, 0.35, 0.3295], ["C", 0.95, 0.65, 0.3295], ["C", 0.25, 0.75, 0.3295], ["Si", 0.0, 0.0, 0.2929], ["Si", 0.3, 0.1, 0.2929], ["Si", 0.2, 0.4, 0.2929], ["Si", 0.5, 0.5, 0.2929], ["Si", 0.4, 0.8, 0.2929], ["Si", 0.7, 0.9, 0.2929], ["Si", 0.6, 0.2, 0.2929], ["Si", 0.9, 0.3, 0.2929], ["Si", 0.8, 0.6, 0.2929], ["Si", 0.1, 0.7, 0.2929], ["C", 0.25, 0.25, 0.2563], ["C", 0.35, 0.95, 0.2563], ["C", 0.45, 0.65, 0.2563], ["C", 0.55, 0.35, 0.2563], ["C", 0.65, 0.05, 0.2563], ["C", 0.75, 0.75, 0.2563], ["C", 0.85, 0.45, 0.2563], ["C", 0.95, 0.15, 0.2563], ["C", 0.05, 0.85, 0.2563], ["C", 0.15, 0.55, 0.2563], ["Si", 0.1, 0.2, 0.2197], ["Si", 0.2, 0.9, 0.2197], ["Si", 0.3, 0.6, 0.2197], ["Si", 0.4, 0.3, 0.2197], ["Si", 0.5, 1.0, 0.2197], ["Si", 0.6, 0.7, 0.2197], ["Si", 0.7, 0.4, 0.2197], ["Si", 0.8, 0.1, 0.2197], ["Si", 0.9, 0.8, 0.2197], ["Si", 1.0, 0.5, 0.2197], ["C", 0.15, 0.05, 0.1831], ["C", 0.45, 0.15, 0.1831], ["C", 0.35, 0.45, 0.1831], ["C", 0.65, 0.55, 0.1831], ["C", 0.55, 0.85, 0.1831], ["C", 0.85, 0.95, 0.1831], ["C", 0.75, 0.25, 0.1831], ["C", 0.05, 0.35, 0.1831], ["C", 0.95, 0.65, 0.1831], ["C", 0.25, 0.75, 0.1831], ["Si", 0.0, 0.0, 0.1465], ["Si", 0.3, 0.1, 0.1465], ["Si", 0.2, 0.4, 0.1465], ["Si", 0.5, 0.5, 0.1465], ["Si", 0.4, 0.8, 0.1465], ["Si", 0.7, 0.9, 0.1465], ["Si", 0.6, 0.2, 0.1465], ["Si", 0.9, 0.3, 0.1465], ["Si", 0.8, 0.6, 0.1465], ["Si", 0.1, 0.7, 0.1465], ["C", 0.25, 0.25, 0.1098], ["C", 0.35, 0.95, 0.1098], ["C", 0.45, 0.65, 0.1098], ["C", 0.55, 0.35, 0.1098], ["C", 0.65, 0.05, 0.1098], ["C", 0.75, 0.75, 0.1098], ["C", 0.85, 0.45, 0.1098], ["C", 0.95, 0.15, 0.1098], ["C", 0.05, 0.85, 0.1098], ["C", 0.15, 0.55, 0.1098], ["Si", 0.0968, 0.2002, 0.0728], ["Si", 0.1997, 0.9001, 0.0693], ["Si", 0.3025, 0.5994, 0.0732], ["Si", 0.3996, 0.2937, 0.0733], ["Si", 0.4959, 0.9952, 0.0711], ["Si", 0.6011, 0.6975, 0.0735], ["Si", 0.7002, 0.3995, 0.0742], ["Si", 0.799, 0.1016, 0.0734], ["Si", 0.9031, 0.8048, 0.0714], ["Si", 0.9998, 0.5062, 0.0733], ["C", 0.1384, 0.0528, 0.0317], ["C", 0.4411, 0.1427, 0.0329], ["C", 0.353, 0.445, 0.039], ["C", 0.6535, 0.547, 0.0374], ["C", 0.551, 0.8426, 0.0352], ["C", 0.8478, 0.9559, 0.0353], ["C", 0.747, 0.2519, 0.0373], ["C", 0.0469, 0.3553, 0.0386], ["C", 0.9565, 0.6576, 0.033], ["C", 0.2592, 0.7459, 0.0326], ["Si", 0.9741, 0.0312, 0.9933], ["Si", 0.2767, 0.1198, 0.9929], ["Si", 0.2, 0.4019, 0.0044], ["Si", 0.5068, 0.4787, 0.0029], ["Si", 0.4222, 0.7645, 0.9951], ["Si", 0.6995, 0.899, 0.0003], ["Si", 0.5994, 0.1923, 0.0009], ["Si", 0.8937, 0.3198, 0.0024], ["Si", 0.799, 0.6066, 0.0004], ["Si", 0.1183, 0.6834, 0.9942], ["Hf", 0.5412, 0.0806, 0.8411], ["Hf", 0.769, 0.2713, 0.5943], ["O", 0.1732, 0.996, 0.7804], ["O", 0.8127, 0.7802, 0.8615], ["O", 0.9635, 0.1425, 0.8587], ["O", 0.9063, 0.2999, 0.6499], ["O", 0.6783, 0.557, 0.4632], ["Hf", 0.8748, 0.9591, 0.8842], ["O", 0.4239, 0.8434, 0.9477], ["O", 0.8729, 0.4624, 0.5747], ["O", 0.6849, 0.0412, 0.8819], ["O", 0.1157, 0.5536, 0.5534], ["O", 0.0904, 0.9255, 0.861], ["O", 0.2521, 0.7512, 0.4622], ["O", 0.495, 0.2044, 0.6375], ["O", 0.941, 0.9495, 0.9468], ["O", 0.0455, 0.8319, 0.5892], ["O", 0.598, 0.3491, 0.723], ["O", 0.7456, 0.751, 0.9742], ["Hf", 0.8611, 0.2605, 0.8108], ["O", 0.2929, 0.7496, 0.8524], ["Hf", 0.1557, 0.7991, 0.8097], ["Hf", 0.9794, 0.6218, 0.6036], ["O", 0.1323, 0.1744, 0.7143], ["O", 0.9687, 0.8629, 0.6918], ["Hf", 0.3385, 0.5484, 0.5438], ["O", 0.6263, 0.2501, 0.8148], ["Hf", 0.7971, 0.4089, 0.7006], ["O", 0.4423, 0.1492, 0.4629], ["O", 0.8194, 0.0351, 0.7927], ["O", 0.0776, 0.2871, 0.801], ["O", 0.2461, 0.2751, 0.9733], ["Hf", 0.4678, 0.3949, 0.6734], ["Hf", 0.1616, 0.1213, 0.8339], ["O", 0.5451, 0.8487, 0.634], ["O", 0.5822, 0.5631, 0.8126], ["O", 0.8858, 0.2142, 0.5468], ["Hf", 0.2555, 0.626, 0.6909], ["Hf", 0.5107, 0.4004, 0.7847], ["O", 0.133, 0.2702, 0.5836], ["O", 0.531, 0.5986, 0.5672], ["Hf", 0.1898, 0.9697, 0.7081], ["O", 0.258, 0.8217, 0.6582], ["Hf", 0.1945, 0.3433, 0.7486], ["O", 0.1542, 0.5307, 0.9739], ["O", 0.3837, 0.0255, 0.6995], ["O", 0.36, 0.0857, 0.5785], ["P", 0.7194, 0.9456, 0.7668], ["Hf", 0.2447, 0.8944, 0.5969], ["Hf", 0.5613, 0.0153, 0.6675], ["O", 0.1027, 0.04, 0.6397], ["O", 0.3452, 0.0549, 0.8609], ["O", 0.5506, 0.8503, 0.4621], ["Hf", 0.9491, 0.6802, 0.7291], ["O", 0.0076, 0.34, 0.4645], ["O", 0.9576, 0.6504, 0.4626], ["O", 0.4604, 0.611, 0.9737], ["O", 0.8038, 0.7592, 0.609], ["O", 0.6502, 0.0471, 0.975], ["O", 0.3841, 0.3579, 0.5815], ["O", 0.3092, 0.7508, 0.5589], ["O", 0.5767, 0.9488, 0.7906], ["O", 0.1314, 0.7695, 0.9479], ["O", 0.22, 0.3913, 0.4963], ["O", 0.2643, 0.3567, 0.6732], ["Hf", 0.1033, 0.2483, 0.6477], ["O", 0.1863, 0.7679, 0.7385], ["O", 0.9921, 0.6838, 0.7974], ["O", 0.7557, 0.072, 0.6275], ["O", 0.8481, 0.9493, 0.4623], ["O", 0.2516, 0.0416, 0.9463], ["O", 0.8463, 0.4609, 0.9743], ["O", 0.7989, 0.5513, 0.7496], ["O", 0.1446, 0.0493, 0.4635], ["O", 0.9406, 0.1874, 0.9729], ["Hf", 0.0327, 0.3652, 0.5379], ["P", 0.4487, 0.2147, 0.5854], ["O", 0.77, 0.7976, 0.7621], ["O", 0.8658, 0.2794, 0.7446], ["O", 0.5539, 0.3379, 0.9744], ["Hf", 0.7809, 0.6259, 0.8188], ["Hf", 0.2614, 0.8705, 0.909], ["Hf", 0.9076, 0.9288, 0.6322], ["O", 0.735, 0.2474, 0.4618], ["O", 0.5862, 0.2157, 0.5603], ["O", 0.4274, 0.5254, 0.4842], ["O", 0.8831, 0.5848, 0.6694], ["Hf", 0.6158, 0.6555, 0.6204], ["O", 0.6937, 0.9985, 0.7181], ["O", 0.3693, 0.4822, 0.7367], ["O", 0.3408, 0.2769, 0.7951], ["O", 0.6571, 0.4352, 0.6401], ["O", 0.4466, 0.5947, 0.6603], ["O", 0.0957, 0.5171, 0.7276], ["O", 0.1401, 0.5822, 0.6404], ["O", 0.8405, 0.4429, 0.837]]}, "structure_after_r2scan": {"lattice_angstrom": [[8.708, 4.354, 0.0], [-4.354, 8.708, 0.0], [0.0, 0.0, 29.729]], "sites_fractional": [["Si", 0.9981, 0.9997, 0.4383], ["Si", 0.2963, 0.0995, 0.4386], ["Si", 0.1732, 0.3875, 0.4432], ["Si", 0.5318, 0.519, 0.4427], ["Si", 0.4044, 0.8013, 0.4381], ["Si", 0.7014, 0.9007, 0.4379], ["Si", 0.5915, 0.1995, 0.4381], ["Si", 0.8788, 0.2943, 0.4361], ["Si", 0.8185, 0.6053, 0.436], ["Si", 0.1077, 0.7016, 0.4379], ["C", 0.2434, 0.2513, 0.4046], ["C", 0.3497, 0.9508, 0.4031], ["C", 0.4569, 0.6513, 0.4035], ["C", 0.547, 0.357, 0.4056], ["C", 0.6475, 0.0506, 0.4028], ["C", 0.7553, 0.7528, 0.402], ["C", 0.8512, 0.4497, 0.401], ["C", 0.9456, 0.1483, 0.4024], ["C", 0.0522, 0.8504, 0.4028], ["C", 0.1527, 0.5444, 0.4053], ["Si", 0.0972, 0.1997, 0.366], ["Si", 0.201, 0.9003, 0.366], ["Si", 0.3039, 0.5972, 0.3675], ["Si", 0.3972, 0.3039, 0.3677], ["Si", 0.4991, 0.0, 0.366], ["Si", 0.6033, 0.7013, 0.3657], ["Si", 0.698, 0.4015, 0.3659], ["Si", 0.7974, 0.0987, 0.3656], ["Si", 0.9027, 0.8018, 0.3655], ["Si", 0.0023, 0.4985, 0.3657], ["C", 0.15, 0.05, 0.3295], ["C", 0.45, 0.15, 0.3295], ["C", 0.35, 0.45, 0.3295], ["C", 0.65, 0.55, 0.3295], ["C", 0.55, 0.85, 0.3295], ["C", 0.85, 0.95, 0.3295], ["C", 0.75, 0.25, 0.3295], ["C", 0.05, 0.35, 0.3295], ["C", 0.95, 0.65, 0.3295], ["C", 0.25, 0.75, 0.3295], ["Si", 0.0, 0.0, 0.2929], ["Si", 0.3, 0.1, 0.2929], ["Si", 0.2, 0.4, 0.2929], ["Si", 0.5, 0.5, 0.2929], ["Si", 0.4, 0.8, 0.2929], ["Si", 0.7, 0.9, 0.2929], ["Si", 0.6, 0.2, 0.2929], ["Si", 0.9, 0.3, 0.2929], ["Si", 0.8, 0.6, 0.2929], ["Si", 0.1, 0.7, 0.2929], ["C", 0.25, 0.25, 0.2563], ["C", 0.35, 0.95, 0.2563], ["C", 0.45, 0.65, 0.2563], ["C", 0.55, 0.35, 0.2563], ["C", 0.65, 0.05, 0.2563], ["C", 0.75, 0.75, 0.2563], ["C", 0.85, 0.45, 0.2563], ["C", 0.95, 0.15, 0.2563], ["C", 0.05, 0.85, 0.2563], ["C", 0.15, 0.55, 0.2563], ["Si", 0.1, 0.2, 0.2197], ["Si", 0.2, 0.9, 0.2197], ["Si", 0.3, 0.6, 0.2197], ["Si", 0.4, 0.3, 0.2197], ["Si", 0.5, 1.0, 0.2197], ["Si", 0.6, 0.7, 0.2197], ["Si", 0.7, 0.4, 0.2197], ["Si", 0.8, 0.1, 0.2197], ["Si", 0.9, 0.8, 0.2197], ["Si", 1.0, 0.5, 0.2197], ["C", 0.15, 0.05, 0.1831], ["C", 0.45, 0.15, 0.1831], ["C", 0.35, 0.45, 0.1831], ["C", 0.65, 0.55, 0.1831], ["C", 0.55, 0.85, 0.1831], ["C", 0.85, 0.95, 0.1831], ["C", 0.75, 0.25, 0.1831], ["C", 0.05, 0.35, 0.1831], ["C", 0.95, 0.65, 0.1831], ["C", 0.25, 0.75, 0.1831], ["Si", 0.0, 0.0, 0.1465], ["Si", 0.3, 0.1, 0.1465], ["Si", 0.2, 0.4, 0.1465], ["Si", 0.5, 0.5, 0.1465], ["Si", 0.4, 0.8, 0.1465], ["Si", 0.7, 0.9, 0.1465], ["Si", 0.6, 0.2, 0.1465], ["Si", 0.9, 0.3, 0.1465], ["Si", 0.8, 0.6, 0.1465], ["Si", 0.1, 0.7, 0.1465], ["C", 0.25, 0.25, 0.1098], ["C", 0.35, 0.95, 0.1098], ["C", 0.45, 0.65, 0.1098], ["C", 0.55, 0.35, 0.1098], ["C", 0.65, 0.05, 0.1098], ["C", 0.75, 0.75, 0.1098], ["C", 0.85, 0.45, 0.1098], ["C", 0.95, 0.15, 0.1098], ["C", 0.05, 0.85, 0.1098], ["C", 0.15, 0.55, 0.1098], ["Si", 0.097, 0.1994, 0.0728], ["Si", 0.1999, 0.8999, 0.0697], ["Si", 0.3026, 0.5992, 0.0735], ["Si", 0.3993, 0.2935, 0.0735], ["Si", 0.4965, 0.9954, 0.0716], ["Si", 0.6014, 0.6973, 0.0738], ["Si", 0.7004, 0.3994, 0.0744], ["Si", 0.7995, 0.1012, 0.0734], ["Si", 0.9032, 0.8044, 0.0715], ["Si", 0.0002, 0.5057, 0.0734], ["C", 0.1393, 0.0513, 0.0321], ["C", 0.4411, 0.1422, 0.0337], ["C", 0.3528, 0.4449, 0.0397], ["C", 0.6536, 0.5469, 0.0381], ["C", 0.5519, 0.8429, 0.0365], ["C", 0.8488, 0.9553, 0.0355], ["C", 0.7471, 0.2518, 0.038], ["C", 0.047, 0.3545, 0.0393], ["C", 0.9573, 0.6573, 0.0336], ["C", 0.2594, 0.7461, 0.0337], ["Si", 0.9759, 0.0298, 0.9939], ["Si", 0.278, 0.1181, 0.9939], ["Si", 0.2, 0.4011, 0.0056], ["Si", 0.5064, 0.4791, 0.004], ["Si", 0.4231, 0.765, 0.9975], ["Si", 0.6992, 0.8987, 0.0013], ["Si", 0.5993, 0.1927, 0.0023], ["Si", 0.8939, 0.3187, 0.0034], ["Si", 0.7997, 0.6059, 0.0016], ["Si", 0.1194, 0.6833, 0.9954], ["Hf", 0.5614, 0.0954, 0.8439], ["Hf", 0.8165, 0.2713, 0.5963], ["O", 0.2082, 0.0025, 0.7813], ["O", 0.8428, 0.777, 0.8614], ["O", 0.9905, 0.151, 0.8643], ["O", 0.9621, 0.3085, 0.6523], ["O", 0.6846, 0.5578, 0.4644], ["Hf", 0.8928, 0.9617, 0.8828], ["O", 0.4302, 0.846, 0.9505], ["O", 0.9182, 0.4626, 0.5755], ["O", 0.7014, 0.0424, 0.884], ["O", 0.1763, 0.5396, 0.5677], ["O", 0.1101, 0.9258, 0.8601], ["O", 0.2545, 0.7515, 0.4634], ["O", 0.5164, 0.1929, 0.6404], ["O", 0.9484, 0.9504, 0.9464], ["O", 0.0967, 0.8355, 0.5905], ["O", 0.6366, 0.3384, 0.7241], ["O", 0.7465, 0.7502, 0.9759], ["Hf", 0.8964, 0.2667, 0.8153], ["O", 0.3069, 0.7451, 0.8543], ["Hf", 0.1862, 0.8038, 0.8078], ["Hf", 0.0177, 0.6289, 0.6042], ["O", 0.2141, 0.1922, 0.7142], ["O", 0.9937, 0.8655, 0.6922], ["Hf", 0.3962, 0.5512, 0.551], ["O", 0.6715, 0.2566, 0.8183], ["Hf", 0.833, 0.3945, 0.7026], ["O", 0.4446, 0.1499, 0.4639], ["O", 0.8553, 0.0235, 0.8022], ["O", 0.1175, 0.2882, 0.8074], ["O", 0.2464, 0.2735, 0.9751], ["Hf", 0.5068, 0.391, 0.6733], ["Hf", 0.1876, 0.1166, 0.839], ["O", 0.6233, 0.8411, 0.6486], ["O", 0.6223, 0.5647, 0.8108], ["O", 0.9351, 0.208, 0.5503], ["Hf", 0.3049, 0.6253, 0.6927], ["Hf", 0.5544, 0.3984, 0.7856], ["O", 0.1791, 0.2566, 0.5847], ["O", 0.5833, 0.5924, 0.5767], ["Hf", 0.2511, 0.9742, 0.7101], ["O", 0.3178, 0.8246, 0.6589], ["Hf", 0.2343, 0.3462, 0.7571], ["O", 0.1546, 0.5304, 0.9755], ["O", 0.4425, 0.0213, 0.7072], ["O", 0.4063, 0.076, 0.5772], ["P", 0.7491, 0.9494, 0.7729], ["Hf", 0.2913, 0.8973, 0.5981], ["Hf", 0.6189, 0.0197, 0.6735], ["O", 0.154, 0.0429, 0.6456], ["O", 0.3687, 0.0508, 0.8646], ["O", 0.5532, 0.8508, 0.4635], ["Hf", 0.9946, 0.6711, 0.7207], ["O", 0.0125, 0.3431, 0.4667], ["O", 0.9619, 0.6511, 0.4642], ["O", 0.4598, 0.612, 0.9756], ["O", 0.8547, 0.7707, 0.6052], ["O", 0.6497, 0.0477, 0.977], ["O", 0.4334, 0.3467, 0.5799], ["O", 0.3634, 0.7516, 0.5632], ["O", 0.6042, 0.963, 0.7953], ["O", 0.1368, 0.7698, 0.9492], ["O", 0.235, 0.3899, 0.4936], ["O", 0.2997, 0.408, 0.6619], ["Hf", 0.1579, 0.2584, 0.6489], ["O", 0.2489, 0.7705, 0.7397], ["O", 0.0201, 0.7027, 0.7894], ["O", 0.8037, 0.0833, 0.6342], ["O", 0.85, 0.9497, 0.4636], ["O", 0.2551, 0.0408, 0.9467], ["O", 0.8462, 0.46, 0.9759], ["O", 0.8442, 0.5494, 0.7459], ["O", 0.1467, 0.0509, 0.4644], ["O", 0.9405, 0.1861, 0.9744], ["Hf", 0.0789, 0.3608, 0.5402], ["P", 0.4934, 0.2039, 0.5868], ["O", 0.7797, 0.799, 0.7642], ["O", 0.9108, 0.2761, 0.7484], ["O", 0.5533, 0.3381, 0.9759], ["Hf", 0.8183, 0.6345, 0.8152], ["Hf", 0.2715, 0.866, 0.9111], ["Hf", 0.9567, 0.9365, 0.6327], ["O", 0.7379, 0.248, 0.4636], ["O", 0.6366, 0.1998, 0.566], ["O", 0.4469, 0.5287, 0.4888], ["O", 0.8751, 0.5877, 0.664], ["Hf", 0.6834, 0.6512, 0.629], ["O", 0.7381, 0.023, 0.7268], ["O", 0.4079, 0.4686, 0.7374], ["O", 0.3886, 0.2807, 0.8026], ["O", 0.6951, 0.4088, 0.6416], ["O", 0.5058, 0.5951, 0.6671], ["O", 0.1412, 0.5141, 0.7324], ["O", 0.1267, 0.6353, 0.66], ["O", 0.8855, 0.4539, 0.8357]]}, "definitions": "The barrier for holes is the channel's valence edge less the insulator's, and that for electrons is the insulator's conduction edge less the channel's. By our own rule, the glass's valence edge passes over one filled level for every 20 anions, which in oxides usually puts it 0.2 to 0.7 eV under the highest, and with nitrogen can put it further. Its conduction edge passes over up to as many empty levels that are spread over fewer than ten atoms.", "run_times": ["r²SCAN and HSE06 on the channel's crystal in our DFT code (8 atoms): 9 s on 16 vCPUs (AMD EPYC).", "melt, quench and vibrations of the glass with PET-MAD, 6 runs (110 atoms): 2,249 to 2,726 s each on 4 vCPUs (AMD EPYC).", "r²SCAN relaxation of the glass in our DFT code, 6 runs (110 atoms): 255 to 842 s each on 16 vCPUs (AMD EPYC).", "levels of the glass in our DFT code, once with HSE06 and twice with dielectric-dependent PBE0, 6 runs (110 atoms): 584 to 987 s each on 16 vCPUs (AMD EPYC, Intel Xeon).", "melt and quench of the insulator on the channel with PET-MAD, 10 runs (226 atoms): 1,140 to 4,640 s each on 16 vCPUs (AMD EPYC).", "r²SCAN relaxation of the stack in our DFT code, 10 runs (226 atoms): 101 to 424 s each on 16 vCPUs (AMD EPYC, Intel Xeon)."]}